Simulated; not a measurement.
{"formula": "CoPt", "space_group": "P4/mmm", "property": "dilute substitutional solute", "of": {"solute": "Ni"}, "method": {"name": "r²SCAN supercell, relaxed in a fixed cell and corrected for its strain", "program": "dft", "known_error": "In pure non-magnetic metals, plain r²SCAN missed 22 measured heats of solution by 0.13 eV on average and up to 0.5, 32 changes of volume by 0.6 Å³ and up to 3.8, with transition metals' the worst, and 18 bindings with a vacancy by 0.07 eV and up to 0.2, and all three heats at saturation were 0.3 to 0.7 eV too high; no compound was checked; no magnet was checked in this functional."}, "notes": ["Those differ slightly, which adds to the error of any difference between the runs, and can by itself fail a check.", "One atom of Ni took the place of one of Co or Pt in a ferromagnetic supercell of 64 atoms that repeats every 10.6 Å, and the atoms were relaxed in the fixed cell. Each of two unlike sites was calculated.", "No site between the atoms was calculated. Each relaxation kept its starting symmetry, so a lower form with less would have been missed. Zero-point motion and the entropy of vibrations are left out.", "The values leave out spin–orbit coupling.", "The remaining notes are on the crystal's structure and ground state.", "r²SCAN puts the magnetic metals Cr, Fe and Co too low in energy beside many of their compounds, so one that has been made can seem unstable, most of all where that element is among its competing phases.", "r²SCAN can give a metal moments that are too large, or that the real one lacks, and can choose the wrong order."], "values": {"replaces": "Co", "heat_of_solution_from_its_element_eV": -0.17, "chemical_potential_of_the_replaced_atom_for_that_heat_from_its_element_eV": -0.1, "heat_of_solution_at_saturation_eV": -0.06, "change_of_volume_Å3_per_solute_atom": 0.9, "solute_moment_μB": 1.0}, "structure": {"cell": {"a": 2.675, "c": 3.732}, "sites": [["Co", "1a", 0, 0, 0], ["Pt", "1d", 0.5, 0.5, 0.5]], "relaxed_in": "r²SCAN", "starting_structure": "a measured one from the Crystallography Open Database"}, "ground_state": {"method": "r²SCAN", "program": "dft", "energy_above_hull_meV_per_atom": 2, "magnetic_order": "ferromagnetic"}, "notes_on_the_results": {"notes": ["Its heat of solution on Co is −0.17 eV, counted from ferromagnetic fcc Ni (space group Fm-3m), so dissolving it gives off heat. That is for the growth of the host that favours the solute most, with a chemical potential, counted from the element at 0 K, of −0.10 eV for Co, in equilibrium with solid CoPt₂ from Alexandria. It would be 0.18 eV on Pt, in the growth that favours each. At saturation the heat on Co is −0.06 eV, with chemical potentials, counted from the elements at 0 K, of −0.11 eV for Ni and −0.10 eV for Co, in equilibrium with solid Co₃NiPt₄ from Alexandria. That heat depends on how stable solid Co₃NiPt₄ really is, for which only a predicted structure was used. With little or no cost even then, it may dissolve far beyond the dilute limit, or form a compound that isn't listed.", "Relaxing moves the nearest atoms: 8 Pt by 0.01 Å inwards on average; 4 Co by 0.04 Å outwards on average. By the cell's stress and the host's bulk modulus, each atom of Ni would swell the crystal by 0.9 Å³, or 7% of a mean atom's volume. The Ni has a moment of 0.96 μB, along the host's. It changes the crystal's net moment by −1.21 μB."]}, "run_times": {"this_property": ["Choice of a supercell: 5 s on 16 vCPUs (Intel Xeon).", "r²SCAN single point, 3 runs (2 atoms, 6,144 k-points, spin-polarised): 11 to 41 s each on 4 vCPUs, summing to 93 s.", "r²SCAN single point, 4 runs (64 atoms, spin-polarised): from 64 s (16 k-points) to 6.0 min (192 k-points) on 16 vCPUs (AMD EPYC), summing to 13 min.", "r²SCAN relaxation in a fixed cell, 4 runs (64 atoms, 16 k-points, spin-polarised): from 56 s (4 steps) to 2.1 min (5 steps) on 16 vCPUs (AMD EPYC), summing to 6.1 min.", "r²SCAN single point, 2 runs (64 atoms, 16 k-points, spin-polarised): 2.8 to 5.5 min each on 16 vCPUs (AMD EPYC).", "Together these used 7.4 vCPU-hours.", "Its runs, timed or not, include those on the perfect crystal, but not any shared ones behind its elements' energies and its competing phases."]}}